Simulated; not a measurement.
{"formula": "ScCuZn11", "space_group": "C2/m", "property": "orbital make-up of the electronic states", "method": {"name": "r²SCAN, with Löwdin's projections of the states", "program": "our DFT code", "known_error": "In our tests on 61 crystals, our DFT code and VASP agreed within 0.05 eV on a centre and 1 point on a share nine times in ten, but another choice of orbitals often changes a share by 10 to 60% of itself, and typically moves a centre by 0.1 eV, or by 0.3 for an early metal's d and 0.7 for a metal's p."}, "notes": ["Our DFT code projects the states on free atoms' orbitals, made orthogonal by Löwdin's method, and our own script averages over energy, so counts and shares are approximate.", "A shell's centre is the mean energy of the middle 80% of its filled states, over all its element's atoms, and its marks are the means around their 10% and 90% points. Its count includes its share of the bonds, so a formally empty shell has one too.", "In our tests against measurement (in arXiv:1505.05245 and arXiv:2007.11150), r²SCAN put the d states of Zn and Cd 1.6 to 3.2 eV too high.", "Energies are from the Fermi level, and states are counted down to −12 eV, or −17 for Sc 3d and Zn 3d. A shell may have gaps between its marks, so its centre is a mean and needn't be a level. Weight in a distant band can pull a mark far out, and the centre too.", "Densities of states are of both spins, and are converged to about 5%, except beside narrow peaks and in dips. Those at the Fermi level are averaged over about 0.1 eV, so beside a steep edge they take in its tail.", "The d shell of Sc is wide enough to take in part of the neighbours' states, so its weight in the filled states and at the Fermi level can be too high."], "caution": "Some of these results are doubtful; see the notes after them.", "values": {"filled_shells": {"Sc 3d": {"electrons_per_atom": 2.4, "centre_eV": -1.52, "lower_mark_eV": -5.7, "upper_mark_eV": -0.2}, "Cu 3d": {"electrons_per_atom": 9.8, "centre_eV": -3.55, "lower_mark_eV": -4.6, "upper_mark_eV": -2.6}, "Zn 3d": {"electrons_per_atom": 10.0, "centre_eV": -7.77, "lower_mark_eV": -8.5, "upper_mark_eV": -7.2}}, "states_at_the_fermi_level_per_eV_per_atom": 0.24, "mean_states_per_eV_per_atom_in_ranges_from_the_fermi_level": {"−1.5 to 0 eV": 0.34, "−0.3 to 0 eV": 0.3, "0 to 0.3 eV": 0.2, "0 to 1.5 eV": 0.22}, "shares_at_the_fermi_level_percent": {"Sc 3d": 29, "Zn 3d": 2, "Cu 3d": 2, "the rest": 67}, "states_at_the_fermi_level_per_eV_per_atom_of_its_element": {"Sc 3d": 0.9, "Cu 3d": 0.067, "Zn 3d": 0.007}}, "structure": {"cell": {"a": 4.998, "b": 12.258, "c": 6.616, "beta": 112.23}, "sites": [["Sc", "2a", 0, 0, 0], ["Cu", "2d", 0, 0.5, 0.5], ["Zn", "2c", 0, 0, 0.5], ["Zn", "4e", 0.25, 0.25, 0], ["Zn", "8j", 0.1036, 0.3942, 0.2154], ["Zn", "8j", 0.1848, 0.1733, 0.3536]], "relaxed_in": "r²SCAN", "starting_structure": "a calculated one from the Alexandria database"}, "ground_state": {"method": "r²SCAN", "program": "our DFT code", "energy_above_hull_meV_per_atom": 0, "magnetic_order": "none"}, "notes_on_the_results": {"notes": ["Within 1.5 eV of the Fermi level the density of states, per eV and atom and averaged over about 0.1 eV, is highest (0.39) at −0.50 eV. Within 1.5 eV of the Fermi level it is lowest (0.14) at the upper end of that range.", "The rest of the states lies in shells that aren't named, such as most elements' outer s, or in no orbital, as between the atoms. At the Fermi level it is so large that the named shells are a poor description. Most metals' empty p shells aren't projected on, so their neighbours' counts and shares take in part of that weight."]}, "run_times": {"this_property": ["Our DFT code, r²SCAN single point with density of states (13 atoms, 384 k-points, 2,475-point k-mesh for the density of states): 57 s on 16 vCPUs (AMD EPYC)."]}}